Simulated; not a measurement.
{"formula": "K2LiCdCl5", "space_group": "Cmc2_1", "property": "lattice thermal conductivity", "of": {"temperature_K": 600}, "method": {"name": "the phonons' Boltzmann equation with three-phonon, four-phonon and isotope scattering, and wave-like tunnelling between branches, on forces from r²SCAN+rVV10", "program": "The DFT code, phono3py 4.13 and FourPhonon 1.3, with our own scripts for the force constants", "known_error": "In our tests near 300 K, some in PBEsol, crystals that were too anharmonic for this method or had imaginary modes came out at 0.3 to 4 times the measured value."}, "notes": ["The crystal is taken as perfectly ordered, and any mixing of its elements on one kind of site, as in a solid solution, would usually lower the conductivity, and greatly if their masses differ widely.", "An element's sites are numbered in the order in which the structure lists them.", "Wavevectors q are in the reciprocal axes of the conventional cell. After ≡ comes the shortest equivalent one.", "The remaining notes are on the crystal's structure and ground state.", "The gap of a halide in r²SCAN+rVV10 is typically 25 to 35% too narrow, by our tests."], "caution": "Some of these results are doubtful; see the notes after them.", "values": {"conductivity_W_per_m_K": null}, "structure": {"cell": {"a": 4.037, "b": 17.561, "c": 12.661}, "sites": [["K", "4a", 0, 0.1057, 0], ["K", "4a", 0, 0.1289, 0.3716], ["Li", "4a", 0, 0.4439, 0.2404], ["Cd", "4a", 0, 0.2091, 0.6623], ["Cl", "4a", 0, 0.0606, 0.6446], ["Cl", "4a", 0, 0.2846, 0.0232], ["Cl", "4a", 0, 0.3088, 0.3036], ["Cl", "4a", 0, 0.353, 0.6812], ["Cl", "4a", 0, 0.5016, 0.4001]], "relaxed_in": "r²SCAN+rVV10", "starting_structure": "a calculated one from the Alexandria database"}, "ground_state": {"method": "r²SCAN+rVV10", "program": "dft", "energy_above_hull_meV_per_atom": 12, "magnetic_order": "none"}, "notes_on_the_results": {"notes": ["The conductivity isn't settled, since in displacements as large as thermal motion's at 600 K the cubic forces are 45.1% of the harmonic ones, and we trust force constants of the lattice at rest only up to 30%. The fitted force constants give no imaginary phonon.", "Its phonons' widths are on average 16.9% of their frequencies, counting none as over 100%, where we trust this perturbation theory only up to 8%. Without four-phonon scattering, whose calculated rates are unsure once they are so high, the mean width would be 9.7%. The solution itself came to 0.50 W/(m K), as a mean over directions. That and the figures below may be far off, and count as no values. In our tests, crystals that were too anharmonic mostly came out at 0.4 to 0.9 times their measured conductivities, but CuI at 4 times. The force constants were fitted to the forces in 78 randomly displaced supercells, with Born charges found by perturbation theory with r²SCAN.", "By direction, the solution came to 0.64 W/(m K) along a, 0.44 along b and 0.41 along c.", "The heat capacity is 1.64 MJ/(m³ K). In displacements as large as classical thermal motion's, the cubic forces are 45% of the harmonic ones. The strongest bonds set that figure, which says little of a loosely held atom. Over all the modes, most of which carry little heat, the phonons' widths are on average 16.9% of their frequencies, and would be 9.7% without four-phonon scattering. Four-phonon collisions make 31% of the scattering of those that carry the heat.", "Half of the heat is carried by phonons below 32 cm⁻¹, and nine tenths below 120, in a spectrum that reaches 459 and whose widest gap runs from 286 to 358. Half is carried by free paths of over 3.3 nm, in modes that hold 0.83% of the heat capacity. Half is carried by phonons that are faster than 1.7 km/s, and half by those that live longer than 1.6 ps. These medians follow whichever modes still carry the heat, so more scattering can raise them.", "By frequency, in steps of 20 cm⁻¹ from zero, the shares of the heat are 27, 32, 14, 8, 5, 4, 3, 2 and 2%, with 4% above 180. By branch, counted from the lowest at each wavevector, the first 6 carry 23, 20, 17, 6, 5 and 2%, and the other 48 together 27%.", "These are the 8 modes with the largest shares of the heat on this mesh of 390 wavevectors, each with its number of equivalent wavevectors, its frequency, speed and lifetime, and their joint share: branch 3 at q = (0, 0, 1/5), ×2, 16 cm⁻¹, 2.9 km/s, 9.2 ps, 2.9%; branch 3 at q = (1/13, 0, 0), ×2, 25 cm⁻¹, 3.9 km/s, 4.0 ps, 2.9%; branch 2 at q = (0, 1/3, 0), ×2, 14 cm⁻¹, 2.1 km/s, 14 ps, 2.8%; branch 1 at q = (1/13, 0, 1/5), ×4, 14 cm⁻¹, 1.8 km/s, 10 ps, 2.6%; branch 2 at q = (1/13, 1/3, 1/5), ×8, 21 cm⁻¹, 1.9 km/s, 4.7 ps, 2.2%; branch 1 at q = (1/13, 0, 0), ×2, 14 cm⁻¹, 2.2 km/s, 9.4 ps, 2.1%; branch 1 at q = (1/13, 1/3, 1/5), ×8, 18 cm⁻¹, 2.0 km/s, 3.7 ps, 2.0%; branch 3 at q = (1/13, 0, 1/5), ×4, 32 cm⁻¹, 3.6 km/s, 1.9 ps, 1.9%. The modes nearest Γ also stand for the longer waves that the mesh misses, so their shares, and those of the lowest frequencies, depend on the mesh. The four-phonon rates are sampled at random, so the lifetime and share of a mode that is scattered mostly that way can be far off.", "It would be 21% higher without four-phonon scattering, the same with one isotope of each element, and the same by relaxation times, which treat every collision as resisting the flow. Tunnelling between modes gives 60% of it, or 0.30 W/(m K), which is left out of the shares of the heat above. Our own correction for the longest sound waves, which phono3py's mesh samples poorly, gives 6% of the conductivity. In grains of 100 nm, whose walls scatter every phonon, it is 0.48 W/(m K), or 96% as much. That includes 0.30 W/(m K) of tunnelling, which was calculated again with the walls' scattering added to the modes' widths. Of the heat in those grains, tunnelling aside, half is carried below 34 cm⁻¹ and nine tenths below 124, and the lowest three branches carry 58%. With tunnelling, the conductivity within such a grain is 0.63 W/(m K) along a, 0.43 along b and 0.40 along c. Tunnelling isn't calculated again for the mean values without four-phonon scattering and with one isotope of each element, but is held at 0.30 W/(m K).", "By the fitted force constants, the lowest optical mode at Γ is 35 cm⁻¹, with 47% of its kinetic energy on Cl (17% on Cl1 and 11% on Cl4), 39% on Cd and 13% on K; and the lowest mode of the waves that double the cell, at the zone-boundary point q = (1, 0, 0) ≡ (0, 1, 0), is 23 cm⁻¹, with 36% of its kinetic energy on Cl (13% on Cl4 and 12% on Cl2), 34% on Cd and 29% on K (18% on K2 and 11% on K1). Under 40 cm⁻¹ the fit can be off by tens of cm⁻¹, and can hide a weak instability. A mode can be low because its atoms are heavy, so these shares needn't show which atom is held most loosely.", "At 600 K its phonons are strongly damped. Heat then also shifts their frequencies, which is left out, and can change the value by a third or more.", "A separate calculation of its harmonic spectrum, by frozen waves, found no imaginary mode at its own wavevectors."]}, "run_times": {"this_property": ["Drawing of randomly displaced supercells: 1 s on 4 vCPUs (Intel Xeon).", "r²SCAN+rVV10 single point, 76 runs: from 8 s (72 atoms, 2 k-points) to 33 s (90 atoms, 2 k-points) on 16 vCPUs, summing to 21 min.", "r²SCAN+rVV10 single point, 6 runs (54 atoms, 2 k-points): 25 to 31 s each on 4 vCPUs (Intel Xeon), summing to 2.6 min.", "r²SCAN DFPT permittivity and Born charges with their ground state (18 atoms, 24 k-points, further k-points of its own for the field's response): 32 s on 16 vCPUs (Intel Xeon).", "phono3py and FourPhonon, phonon Boltzmann transport with three-phonon scattering and randomly sampled four-phonon processes, after a fit of force constants to given forces (18 atoms, 390 three-phonon q-points): 3.9 min on 16 vCPUs (Intel Xeon).", "Together these used 6.9 vCPU-hours."]}}